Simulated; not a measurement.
{"formula": "Mg3TeO6", "space_group": "R-3", "property": "point defect", "of": {"defect": "interstitial Mg"}, "method": {"name": "r²SCAN supercell at one k-point, searched from several starting structures in PBEsol, corrected for its size, and set against HSE06's band edges", "program": "VASP 6.6.1, with our DFT code for the band edges and the permittivity, and pydefect 0.10.1 for the correction", "known_error": "This sort of defect wasn't checked systematically, but donors' levels deeper than 0.1 eV were 0.4 eV from measured ones on average, and anion vacancies' 0.6 eV; formation energies were 0.5 eV off for Schottky and Frenkel pairs, nearly all in halides, and a like calculation of neutral oxygen vacancies was 0.8 eV off."}, "notes": ["Charges from +2 to 0 were calculated, in a supercell of 80 atoms whose images lie 10.3 Å apart. There, at one mean-value k-point, away from Γ, VASP relaxed seven defect structures with PBEsol, and then, with r²SCAN, the best at each charge that the defect held. A relaxation stops, often at its first step in the second functional, once it is predicted to gain under 4 meV more in the first or 8 meV in the second, and that gain is counted. One that runs out of steps may have up to 50 meV left. The size correction (after Kumagai and Oba) uses a static permittivity of 7.6 to 9.2 by axis.", "The remaining notes are on the crystal's structure and ground state.", "The gap in r²SCAN is typically 20 to 30% too narrow, by our tests."], "caution": "Some of these results are doubtful; see the notes after them.", "values": {"host_band_gap_eV": 5.1, "stable_charges": [2, 1, 0], "further_charges_may_be_stable": true, "transition_levels": [{"charges": "+2/+1", "above_valence_band_eV": 4.16, "below_conduction_band_eV": 0.94}, {"charges": "+1/0", "above_valence_band_eV": 4.16, "below_conduction_band_eV": 0.94}], "formation_energy_with_fermi_level_at_valence_band_top_eV": {"+2": -2.7, "+1": 1.46, "0": 5.62}, "formation_energy_with_fermi_level_in_mid_gap_eV": 2.4, "growth_for_these_energies": {"favours_the_defect": "most", "chemical_potentials_from_elements_at_0_K_eV": {"Mg": -4.1}, "in_equilibrium_with": ["elemental Te", "solid MgO from the Materials Project"]}, "opposite_growth": {"chemical_potentials_from_elements_at_0_K_eV": {"Mg": -5.21}, "in_equilibrium_with": ["O₂ gas at 1000 K and 1 bar", "solid Mg₂Te₃O₈ from the Materials Project"], "adds_to_formation_energy_eV": 1.1}, "unpaired_electrons": {"+2": 0, "+1": 1, "0": 0}, "capture_of_a_carrier": {"charge_before": 1, "captures": "hole", "zero_phonon_line_eV": 4.16, "relaxation_energy_eV": 1.45, "mean_phonon_energy_meV": 73, "huang_rhys_factor": 19.9, "classical_barrier_to_nonradiative_capture_eV": 1.26, "emission_peak_if_radiative_eV": 2.71, "emission_width_at_300_K_eV": 0.81}}, "structure": {"cell": {"a": 8.6, "c": 10.323}, "sites": [["Mg", "18f", 0.0404, 0.2654, 0.2111], ["Te", "3a", 0, 0, 0], ["Te", "3b", 0, 0, 0.5], ["O", "18f", 0.025, 0.1857, 0.8844], ["O", "18f", 0.0291, 0.2017, 0.4006]], "relaxed_in": "r²SCAN", "starting_structure": "a calculated one from the Materials Project"}, "ground_state": {"method": "r²SCAN", "program": "our DFT code", "energy_above_hull_meV_per_atom": 0, "magnetic_order": "none"}, "notes_on_the_results": {"notes": ["Aligned by the mean electrostatic potential, HSE06's valence-band top lies 0.86 eV below r²SCAN's, and its conduction-band bottom 0.29 eV above r²SCAN's, whose gap is 3.95 eV with the supercell's settings. These values leave out spin–orbit coupling, which hardly changes the ground state's gap. Unless it is said below, a deep level stays put while those edges move, so its depth changes by that edge's shift.", "At a charge of +2, it has 6 O at 1.99 to 2.08 Å. At a charge of +1, with one unpaired electron and 91% of the atoms' spin on one Te and six O, it has 6 O at 1.99 to 2.09 Å. At a charge of 0, it has 6 O at 2.00 to 2.17 Å.", "From its element at 0 K, whatever else that would form, it costs 4.10 eV less.", "At a charge of +1 the defect can capture a hole from the valence-band top, which frees 4.16 eV. The atoms then move, by 1.6 amu^½ Å in mass-weighted distance, and give 1.45 eV to phonons, so the emission peaks at 2.71 eV. Of that relaxation, 0.34 eV is the correction for the cell's size, mostly for the ions' polarisation beyond it. The motion and its forces are only those within the cell. By the forces that set off that motion, the phonons' mean energy is 73 meV, and so the Huang–Rhys factor is 20. That makes the band 0.77 eV wide at half its height in the cold, and 0.81 eV at 300 K. The two states' parabolas cross 1.3 eV up, which is the classical barrier to capture without light. Any error in HSE06's gap passes into these energies. Stiff modes rule the phonons' mean energy, so the Huang–Rhys factor is a lower bound. The hole is taken from its band's edge, though by this method it first traps itself in this crystal, by 0.80 eV, which would lower the zero-phonon line by as much. In our tests in GaN, this method's emission peaks were 0.15 to 0.9 eV too low.", "No run was made at a negative charge, since the search stops where PBEsol shows no level of the defect's own for more electrons, so such a state isn't ruled out.", "O₂ is taken as no richer than at 1000 K and 1 bar, and all else is at 0 K. With the Fermi level less than 1.35 eV above the valence-band top its energy is below zero, so it would form until it had pushed the Fermi level back.", "The charge +1 is stable by only 0.01 eV, which is within this method's error, so it may not be stable at all. Only its likeliest places were calculated, so a lower one may have been missed. Only the nearest neighbours are listed, so longer bonds may be left out. HSE06 often makes so wide a gap too narrow, by a few tenths of an eV or, in the widest, by over 2 eV, so levels may lie further from one edge or both than is given, and one just inside the true gap may be missed. The edges' error also passes into the formation energies of charged states, and of those with a shallow or localised carrier.", "The remaining notes are on the crystal's structure and ground state.", "Learned potentials relaxed some other structures of this formula and put them higher, and DFT didn't calculate them, so one may still be lower."]}, "run_times": {"this_property": ["Our DFT code, r²SCAN single point (20 atoms, 54 k-points): 5 s on 4 vCPUs (AMD EPYC 9R45).", "Our DFT code, HSE06 single point with band energies (20 atoms, 3×3×3 k-mesh, bands at 2 k-points): 34 s on 16 vCPUs (AMD EPYC).", "Our DFT code, r²SCAN single point with band energies (20 atoms, 108 k-points, bands at 4 k-points): 10 s on 4 vCPUs (AMD EPYC).", "Our DFT code, r²SCAN DFPT Γ-point phonons, permittivity and Born charges with their ground state (20 atoms, 54 k-points, further k-points of its own for the field's response): 30 s on 16 vCPUs (AMD EPYC).", "pydefect, finite-size charge corrections, 9 runs: 2 to 3 s each on 4 vCPUs (AMD EPYC), summing to 22 s.", "Its runs, timed or not, include those on the perfect crystal, and any on an element, but not those behind its hull of competing phases."]}}